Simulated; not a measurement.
{"formula": "Sr3TiIrO7", "space_group": "I4mm", "property": "magnetic ordering temperature, exchange couplings and magnons", "method": {"name": "r²SCAN linear response, with a classical Monte Carlo", "program": "The DFT code and UppASD 6.0.2"}, "notes": ["These values belong to the calculated collinear order, which may well not be the real one, and another order would have others.", "The spins are turned slightly, with all the electrons free to relax, and the energy is mapped on E = −Σ J e·e over pairs of unit vectors, so a positive J favours parallel spins.", "The Curie–Weiss temperature is much rougher than an ordering temperature, and can have the wrong sign where couplings compete.", "A coupling's neighbours are the number of such pairs that an atom of its first site has, on average.", "An element's sites are numbered as they come in the structure.", "The values leave out spin–orbit coupling.", "The remaining notes are on the crystal's structure and ground state.", "Without a U, r²SCAN can turn an insulating oxide or halide with moments into a metal.", "The magnetic orders were compared without spin–orbit coupling, which is strong on Ir, and can change which is lowest.", "r²SCAN can give a metal moments that are too large, or that the real one lacks, and can choose the wrong order."], "caution": "Some of these results are doubtful; see the notes after them.", "values": {"curie_temperature_K": 126, "mean_field_temperature_K": 458, "curie_weiss_temperature_K": 458, "model_keeps_the_order": true, "magnon_bandwidth_meV": 749, "mean_spins_with_what_they_induce_μB": {"Ir": 0.96}, "chief_couplings": [{"pair": "Ir–Ir", "distance_Å": 3.92, "neighbours": 4, "J_meV": 49.2}, {"pair": "Ir–Ir", "distance_Å": 5.54, "neighbours": 4, "J_meV": -23.7}, {"pair": "Ir–Ir", "distance_Å": 7.84, "neighbours": 4, "J_meV": 4.8}, {"pair": "Ir–Ir", "distance_Å": 8.76, "neighbours": 8, "J_meV": -1.4}]}, "structure": {"cell": {"a": 3.918, "c": 20.424}, "sites": [["Sr", "2a", 0, 0, 0], ["Sr", "2a", 0, 0, 0.1823], ["Sr", "2a", 0, 0, 0.3693], ["Ti", "2a", 0, 0, 0.5859], ["Ir", "2a", 0, 0, 0.7816], ["O", "2a", 0, 0, 0.4907], ["O", "2a", 0, 0, 0.6822], ["O", "2a", 0, 0, 0.8812], ["O", "4b", 0, 0.5, 0.0871], ["O", "4b", 0, 0.5, 0.2792]], "relaxed_in": "r²SCAN", "starting_structure": "a calculated one, made by putting other elements into a structure from the Materials Project or the Crystallography Open Database and relaxing it with the learned potential PET-OMat"}, "ground_state": {"method": "r²SCAN", "program": "dft", "energy_above_hull_meV_per_atom": 22, "magnetic_order": "ferromagnetic", "kind_of_order_is_decided_in_this_method": false}, "notes_on_the_results": {"notes": ["An oxide or a halide without a gap is often a false metal, whose couplings can be far from the real crystal's.", "In this calculation it is a metal. The moment on O5 (0.15 μB) counts as induced, and not as a spin. Induced moments are by Hirshfeld's partitioning.", "All of one atom's couplings add up to: Ir +118 meV. The model fades them out between 12 and 24 Å, and each sum is of the faded ones, though the chief couplings are given whole.", "This order isn't quite stable in the model, but cooling it in UppASD finds nothing that is lower by a thousandth of its energy.", "In one direction its order has next to no stiffness, since its layers or chains are hardly coupled or since couplings cancel, and a lone layer or chain of such spins never quite orders. So the Monte Carlo's figure is only an estimate: the temperature at which the order spreads across the finite sample that was simulated, or across one of its layers. Whether and where the real crystal orders would depend on its anisotropy and on quantum fluctuations, which are left out. Couplings that oppose this order cancel 51% of those that favour it. The Monte Carlo's figure is sensitive to errors in that share.", "The magnons are from linear spin-wave theory without anisotropy, and some spins twist almost freely, at least in one direction, so no stiffness is given for the long waves. The higher magnons would be broadened by the electrons' spin flips. The model holds these small moments at a fixed size, so its magnons may be far off.", "The response is on a k-mesh of 675 points, with a smearing of 0.1 eV.", "Moments this small change their size as they turn, which the model leaves out, so the temperatures may be wrong by a factor of two or more.", "A metal's distant couplings converge slowly. In our test on 142 metals of up to 16 atoms, by the force theorem, a k-mesh 1.5 times as fine, with the couplings faded out by 36 Å, changed the mean-field temperature by a median 1%. It changed those stiffnesses and magnon speeds that we would give as values by a median 3%, and one in ten by over 14%, and it reversed the order's stability against small turns in 9 of the metals.", "The remaining notes are on the crystal's structure and ground state.", "The magnetic order is undecided, since the lowest states are too close to rank with confidence.", "The Ir ions lie on a symmetry axis and, by a rough count from the net moment, may have their d level partly filled. Uniform strains that split it led to no clearly lower state, but no run started from a Jahn–Teller distortion that alternates from ion to ion. So r²SCAN could have missed a gap that needs such a distortion, or an order of the orbitals or charges."]}, "run_times": {"this_property": ["r²SCAN single point (12 atoms, 100 k-points, spin-polarised, light settings): 12 s on 4 vCPUs (AMD EPYC).", "r²SCAN single point with exchange couplings (12 atoms, 675 k-points, spin-polarised): 4.4 min on 8 vCPUs (Intel Xeon).", "UppASD, classical Heisenberg Monte Carlo temperature scan with the model's ground state and spin waves (1 spin and 193 couplings per cell, supercells of some thousands of spins): 3.7 min on 2 vCPUs (AMD EPYC).", "Together these used 43 vCPU-minutes."]}}